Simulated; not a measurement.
{"material": "TaGe₂ on 4H-SiC(0001)", "family": "contacts to silicon carbide", "design": {"semiconductor": "4H-SiC", "face": "(0001)", "contact": "TaGe2"}, "name": "TaGe₂ on 4H-SiC(0001)", "semiconductor": "4H-SiC", "semiconductor_face": "(0001)", "contact": "TaGe2", "contact_structure": "CrSi₂ type", "contact_space_group": "P6_222", "spin": "none, so any magnetic order is left out", "terminating_element": null, "segregated_element": null, "method": "Periodic cells of alternating semiconductor and contact, each with two interfaces and its own orientation of the contact, which takes the strain. The learned potential PET-MAD chose each cell's endings and arrangement. Our DFT code then relaxed all but the semiconductor's middle in r²SCAN (PAW, 480 eV). A barrier joins r²SCAN's Fermi level to the bulk's HSE06 band edges through the electrostatic potential in that middle, with spin–orbit coupling in the valence edge. It is the named face's, and the interface energy is the mean of that face's and the opposite one's. The interface energy is against the bulk semiconductor and the strained contact, whose strain energy is the learned potential's, at the chemical potentials given, which are in the middle of any range that is left free, and against the pure element for any added atoms. That with no reservoir has each cell at the potentials that favour it least, of those that the two crystals allow. A relaxation has settled once its forces are under 0.12 eV/Å and the next step promises under 0.03 eV, or once they are under 0.35 eV/Å and two steps have gained under 0.03 eV.", "check_against_measurements": {"summary": "This method failed its comparison with measurements on such contacts. Against 8 published barriers of cleanly laid or reacted contacts on bare 6H-SiC, it was 0.39 eV off (root mean square), and 0.18 eV too high on average. Seven more, on oxygen-covered 3C-SiC, were 0.71 eV too low. Over all 15, the difference between two contacts was 0.51 eV off, which is worse than the 0.41 eV of predicting none, and had the right sign in only 12 of 23 pairs that differ by 0.2 eV or more. Most compounds, and interface energies, are unchecked. The calculated gaps are 0.11 to 0.14 eV under the measured ones in Hara's thesis (Kyoto University). So these values are this method's, and aren't known to be a real contact's.", "properties": {}}, "notes": ["on this polar face the barrier is rough, as the potential's slope in the semiconductor's middle is followed in a straight line to the face", "every interface is clean and at 0 K; the search lets the outer 3 to 4 Å of each crystal mix, which for a reactive metal can take up most or all of the contact, as that may be only 11 Å thick", "the search is short and can miss the lowest arrangement, and the barriers have no image lowering or band bending", "the k-mesh is shifted to leave out the zone's centre, so states at a band's very edge aren't sampled; a negative barrier means that the Fermi level lies in the band, and its size is rough", "VASP supplied the band edges' small steps from the k-mesh to the true extrema, and the spin–orbit shift", "the search could add or remove outer atoms, so the element that meets the contact needn't be the one that usually ends this face"], "electron_barrier_eV": 1.35, "hole_barrier_eV": 1.79, "hse06_band_gap_eV": 3.14, "interface_energy_J_per_m2": 2.27, "interface_energy_with_no_reservoir_J_per_m2": 2.29, "values_are": "means over the cells", "cells_without_a_result": 0, "barrier_standard_error_eV": 0.19, "barrier_standard_error_is": "from the 0.27 eV by which such a contact's cells usually scatter", "chemical_potentials_against_the_elements_eV": {"Si": -0.36, "C": -0.36, "Ta": -0.3, "Ge": -0.15}, "cells": [{"contact_face": "(0001)", "contact_strains_percent": [-5.5, -5.5], "area_angstrom2": 57.4, "formula": "C63Ge35Si63Ta17", "electron_barrier_eV": 1.33, "hole_barrier_eV": 1.8, "interface_energy_J_per_m2": 2.26, "rough_electron_barrier_at_the_opposite_face_eV": 2.06, "k_mesh": [4, 4, 1], "largest_force_eV_per_angstrom": 0.072, "relaxation_settled": true, "thickest_mixed_layer_angstrom": 0.0, "contact_atoms": 52, "contact_atoms_over_3.6_angstrom_from_the_semiconductors": 36, "structure_from_the_learned_potential": {"lattice_angstrom": [[-1.538, 7.991, 0.0], [-6.152, -5.327, 0.0], [-2.483, -1.366, 36.861]], "species": ["Ge", "Ge", "Ta", "Ge", "Ge", "Ta", "Ta", "Ge", "Ge", "Ta", "Ta", "Ge", "Ge", "Ge", "Ge", "Ge", "C", "C", "C", "C", "C", "C", "C", "Si", "Si", "Si", "Si", "Si", "Si", "Si", "C", "C", "C", "C", "C", "C", "C", "Si", "Si", "Si", "Si", "Si", "Si", "Si", "C", "C", "C", "C", "C", "C", "C", "Si", "Si", "Si", "Si", "Si", "Si", "Si", "C", "C", "C", "C", "C", "C", "C", "Si", "Si", "Si", "Si", "Si", "Si", "Si", "C", "C", "C", "C", "C", "C", "C", "Si", "Si", "Si", "Si", "Si", "Si", "Si", "C", "C", "C", "C", "C", "C", "C", "Si", "Si", "Si", "Si", "Si", "Si", "Si", "C", "C", "C", "C", "C", "C", "C", "Si", "Si", "Si", "Si", "Si", "Si", "Si", "C", "C", "C", "C", "C", "C", "C", "Si", "Si", "Si", "Si", "Si", "Si", "Si", "C", "C", "C", "C", "C", "C", "C", "Si", "Si", "Si", "Si", "Si", "Si", "Si", "Ge", "Ge", "Ge", "Ge", "Ta", "Ge", "Ge", "Ta", "Ta", "Ta", "Ta", "Ge", "Ta", "Ge", "Ge", "Ge", "Ge", "Ge", "Ge", "Ge", "Ge", "Ta", "Ta", "Ta", "Ge", "Ge", "Ge", "Ge", "Ge", "Ge", "Ge", "Ge", "Ge", "Ta", "Ta", "Ta"], "cartesian_positions_angstrom": [[-5.679, -2.673, -14.929], [-6.608, 2.691, -14.91], [-6.144, 0.013, -14.886], [-3.611, -0.867, -14.796], [-2.53, 6.216, -14.795], [-4.572, 4.451, -14.727], [-1.568, 0.903, -14.712], [-2.052, 3.592, -14.531], [-4.097, 1.767, -14.474], [-4.569, -2.212, -12.657], [-1.59, 7.545, -12.652], [-0.999, 2.464, -12.381], [-5.189, 2.954, -12.359], [-2.818, -0.179, -12.318], [-3.324, 5.488, -12.311], [-6.175, -0.022, -12.274], [-1.528, 2.639, -10.418], [-4.61, -2.644, -10.427], [-1.542, 7.965, -10.423], [-4.635, 2.69, -10.4], [-3.058, 0.022, -10.323], [-3.097, 5.297, -10.316], [-6.148, -0.001, -10.31], [-3.083, 1.802, -9.822], [-6.123, -3.577, -9.808], [-1.55, 4.41, -9.778], [-6.171, 1.793, -9.766], [-4.652, 4.452, -9.759], [-4.597, -0.903, -9.76], [-1.514, -0.885, -9.749], [-3.08, 1.787, -7.904], [-6.15, -3.558, -7.894], [-1.538, 4.428, -7.883], [-6.15, 1.775, -7.872], [-4.609, -0.89, -7.867], [-4.625, 4.437, -7.863], [-1.536, -0.893, -7.859], [-1.54, 0.893, -7.26], [-6.149, -1.785, -7.252], [-4.609, 0.89, -7.252], [-3.081, 3.55, -7.249], [-1.534, 6.208, -7.244], [-6.159, 3.549, -7.24], [-3.076, -1.779, -7.237], [-1.539, 0.89, -5.356], [-3.077, 3.551, -5.35], [-6.151, -1.778, -5.352], [-1.536, 6.212, -5.348], [-3.075, -1.777, -5.343], [-4.611, 0.889, -5.352], [-6.155, 3.551, -5.345], [-6.154, -3.552, -4.727], [-1.538, 4.437, -4.727], [-4.614, -0.888, -4.728], [-6.15, 1.774, -4.727], [-1.537, -0.887, -4.729], [-3.075, 1.776, -4.727], [-4.615, 4.438, -4.726], [-6.152, -3.552, -2.836], [-1.538, 4.44, -2.836], [-4.614, -0.888, -2.836], [-6.152, 1.776, -2.836], [-1.538, -0.888, -2.836], [-3.076, 1.776, -2.836], [-4.614, 4.44, -2.836], [-4.614, -2.664, -2.205], [-6.152, 0.0, -2.205], [-3.076, 0.0, -2.205], [-4.614, 2.664, -2.205], [0.0, 0.0, -2.205], [-1.538, 2.664, -2.205], [-3.076, 5.327, -2.205], [-4.614, -2.664, -0.312], [-6.152, 0.0, -0.312], [-3.076, 0.0, -0.312], [-4.614, 2.664, -0.312], [0.0, 0.0, -0.312], [-1.538, 2.664, -0.312], [-3.076, 5.327, -0.312], [-6.152, -3.552, 0.312], [-1.538, 4.44, 0.312], [-4.614, -0.888, 0.312], [-6.152, 1.776, 0.312], [-1.538, -0.888, 0.312], [-3.076, 1.776, 0.312], [-4.614, 4.44, 0.312], [-6.152, -3.552, 2.199], [-1.538, 4.44, 2.199], [-4.614, -0.888, 2.199], [-6.152, 1.776, 2.199], [-1.538, -0.888, 2.199], [-3.076, 1.776, 2.199], [-4.614, 4.44, 2.199], [-1.538, 0.888, 2.83], [-3.076, 3.552, 2.83], [-6.152, -1.776, 2.83], [-1.538, 6.215, 2.83], [-3.076, -1.776, 2.83], [-4.614, 0.888, 2.83], [-6.152, 3.552, 2.83], [-1.536, 0.894, 4.729], [-3.078, 3.551, 4.733], [-6.147, -1.771, 4.728], [-1.538, 6.216, 4.724], [-3.078, -1.777, 4.726], [-4.609, 0.887, 4.73], [-6.154, 3.553, 4.726], [-6.15, -3.542, 5.349], [-1.536, 4.439, 5.346], [-4.609, -0.889, 5.358], [-6.15, 1.774, 5.341], [-1.541, -0.885, 5.338], [-3.074, 1.775, 5.36], [-4.62, 4.44, 5.349], [-1.54, -0.885, 7.223], [-6.15, 1.774, 7.228], [-1.534, 4.442, 7.237], [-3.075, 1.775, 7.257], [-6.151, -3.534, 7.248], [-4.627, 4.439, 7.248], [-4.604, -0.89, 7.265], [-7.692, 2.67, 7.828], [-3.077, 5.329, 7.838], [-4.617, 2.657, 7.876], [-6.147, 0.003, 7.864], [-1.546, 2.673, 7.889], [-4.616, -2.66, 7.891], [-3.06, 0.001, 7.899], [-0.008, 0.015, 9.697], [-3.077, 5.322, 9.719], [-4.625, 2.652, 9.774], [-1.55, 2.679, 9.791], [-6.143, 0.013, 9.769], [-3.041, -0.011, 9.811], [-4.615, -2.661, 9.881], [-6.209, 1.797, 10.369], [-4.579, 4.421, 10.371], [-6.188, -3.575, 10.387], [-1.544, 4.483, 10.402], [-1.469, -0.93, 10.407], [-4.598, -0.849, 10.425], [-3.082, 1.776, 10.506], [-5.771, 2.612, 12.733], [-0.72, 0.914, 12.755], [-3.746, 4.381, 12.744], [-1.176, 3.55, 12.788], [-4.755, -2.659, 12.658], [-5.255, 0.007, 12.818], [-2.714, -0.895, 12.811], [-1.715, 6.197, 12.88], [-3.22, 1.762, 13.114], [-5.55, -4.906, 15.106], [-2.475, 3.966, 15.138], [-5.055, 4.838, 15.063], [-4.02, -0.469, 15.192], [-6.046, -2.214, 15.112], [-1.47, -1.338, 15.12], [-6.56, 0.381, 15.151], [-4.573, 2.229, 15.231], [-1.91, 1.278, 15.239], [-0.446, -0.466, 17.432], [-3.533, 3.105, 17.444], [-5.068, -1.345, 17.484], [-2.477, -2.242, 17.451], [-5.556, 1.306, 17.477], [-0.935, 2.197, 17.493], [-1.419, 4.846, 17.443], [-2.956, 0.414, 17.458], [-6.046, 3.96, 17.463], [-3.801, 4.388, 19.74], [-5.322, -0.018, 19.826], [-0.672, 0.84, 19.767], [-5.776, 2.638, 19.819], [-1.152, 3.57, 19.75], [-2.737, -0.894, 19.768], [-1.704, 6.193, 19.727], [-3.248, 1.757, 19.713], [-4.782, -2.685, 19.768]]}, "structure_relaxed_in_r2scan": {"lattice_angstrom": [[-1.538, 7.991, 0.0], [-6.152, -5.327, 0.0], [-2.485, -1.379, 36.907]], "species": ["Ge", "Ge", "Ta", "Ge", "Ge", "Ta", "Ta", "Ge", "Ge", "Ta", "Ta", "Ge", "Ge", "Ge", "Ge", "Ge", "C", "C", "C", "C", "C", "C", "C", "Si", "Si", "Si", "Si", "Si", "Si", "Si", "C", "C", "C", "C", "C", "C", "C", "Si", "Si", "Si", "Si", "Si", "Si", "Si", "C", "C", "C", "C", "C", "C", "C", "Si", "Si", "Si", "Si", "Si", "Si", "Si", "C", "C", "C", "C", "C", "C", "C", "Si", "Si", "Si", "Si", "Si", "Si", "Si", "C", "C", "C", "C", "C", "C", "C", "Si", "Si", "Si", "Si", "Si", "Si", "Si", "C", "C", "C", "C", "C", "C", "C", "Si", "Si", "Si", "Si", "Si", "Si", "Si", "C", "C", "C", "C", "C", "C", "C", "Si", "Si", "Si", "Si", "Si", "Si", "Si", "C", "C", "C", "C", "C", "C", "C", "Si", "Si", "Si", "Si", "Si", "Si", "Si", "C", "C", "C", "C", "C", "C", "C", "Si", "Si", "Si", "Si", "Si", "Si", "Si", "Ge", "Ge", "Ge", "Ge", "Ta", "Ge", "Ge", "Ta", "Ta", "Ta", "Ta", "Ge", "Ta", "Ge", "Ge", "Ge", "Ge", "Ge", "Ge", "Ge", "Ge", "Ta", "Ta", "Ta", "Ge", "Ge", "Ge", "Ge", "Ge", "Ge", "Ge", "Ge", "Ge", "Ta", "Ta", "Ta"], "cartesian_positions_angstrom": [[-5.711, -2.668, -14.894], [-6.605, 2.693, -14.883], [-6.16, 0.013, -14.89], [-3.607, -0.869, -14.791], [-2.559, 6.221, -14.794], [-4.582, 4.457, -14.672], [-1.583, 0.896, -14.667], [-2.08, 3.602, -14.422], [-4.094, 1.75, -14.391], [-4.588, -2.165, -12.658], [-1.569, 7.491, -12.654], [-1.012, 2.486, -12.349], [-5.181, 2.912, -12.323], [-2.836, -0.166, -12.291], [-3.312, 5.48, -12.285], [-6.163, -0.009, -12.277], [-1.531, 2.646, -10.407], [-4.603, -2.645, -10.436], [-1.55, 7.967, -10.435], [-4.63, 2.692, -10.388], [-3.057, 0.03, -10.32], [-3.102, 5.301, -10.312], [-6.149, 0.003, -10.317], [-3.08, 1.802, -9.804], [-6.122, -3.573, -9.81], [-1.553, 4.417, -9.774], [-6.177, 1.799, -9.766], [-4.647, 4.455, -9.747], [-4.596, -0.903, -9.761], [-1.517, -0.877, -9.744], [-3.078, 1.789, -7.892], [-6.147, -3.556, -7.894], [-1.535, 4.431, -7.879], [-6.149, 1.778, -7.871], [-4.606, -0.887, -7.867], [-4.625, 4.438, -7.856], [-1.533, -0.893, -7.856], [-1.538, 0.894, -7.258], [-6.146, -1.783, -7.254], [-4.608, 0.893, -7.253], [-3.081, 3.552, -7.246], [-1.532, 6.211, -7.244], [-6.157, 3.551, -7.238], [-3.075, -1.777, -7.235], [-1.539, 0.891, -5.355], [-3.076, 3.552, -5.348], [-6.151, -1.778, -5.352], [-1.535, 6.212, -5.348], [-3.075, -1.776, -5.341], [-4.612, 0.889, -5.352], [-6.156, 3.55, -5.343], [-6.153, -3.552, -4.727], [-1.536, 4.437, -4.727], [-4.614, -0.887, -4.728], [-6.15, 1.774, -4.727], [-1.536, -0.887, -4.729], [-3.075, 1.776, -4.728], [-4.615, 4.439, -4.726], [-6.152, -3.552, -2.836], [-1.538, 4.44, -2.836], [-4.614, -0.888, -2.836], [-6.152, 1.776, -2.836], [-1.538, -0.888, -2.836], [-3.076, 1.776, -2.836], [-4.614, 4.44, -2.836], [-4.614, -2.664, -2.205], [-6.152, 0.0, -2.205], [-3.076, 0.0, -2.205], [-4.614, 2.664, -2.205], [0.0, 0.0, -2.205], [-1.538, 2.664, -2.205], [-3.076, 5.327, -2.205], [-4.614, -2.664, -0.312], [-6.152, 0.0, -0.312], [-3.076, 0.0, -0.312], [-4.614, 2.664, -0.312], [0.0, 0.0, -0.312], [-1.538, 2.664, -0.312], [-3.076, 5.327, -0.312], [-6.152, -3.552, 0.312], [-1.538, 4.44, 0.312], [-4.614, -0.888, 0.312], [-6.152, 1.776, 0.312], [-1.538, -0.888, 0.312], [-3.076, 1.776, 0.312], [-4.614, 4.44, 0.312], [-6.152, -3.552, 2.199], [-1.538, 4.44, 2.199], [-4.614, -0.888, 2.199], [-6.152, 1.776, 2.199], [-1.538, -0.888, 2.199], [-3.076, 1.776, 2.199], [-4.614, 4.44, 2.199], [-1.538, 0.888, 2.83], [-3.076, 3.552, 2.83], [-6.152, -1.776, 2.83], [-1.538, 6.215, 2.83], [-3.076, -1.776, 2.83], [-4.614, 0.888, 2.83], [-6.152, 3.552, 2.83], [-1.534, 0.896, 4.727], [-3.074, 3.553, 4.734], [-6.144, -1.768, 4.726], [-1.536, 6.217, 4.723], [-3.075, -1.774, 4.726], [-4.607, 0.888, 4.73], [-6.152, 3.553, 4.724], [-6.147, -3.539, 5.344], [-1.532, 4.442, 5.346], [-4.606, -0.885, 5.357], [-6.146, 1.774, 5.34], [-1.537, -0.882, 5.337], [-3.071, 1.776, 5.359], [-4.618, 4.44, 5.344], [-1.532, -0.878, 7.216], [-6.141, 1.776, 7.223], [-1.526, 4.444, 7.237], [-3.068, 1.775, 7.258], [-6.147, -3.53, 7.238], [-4.619, 4.442, 7.239], [-4.599, -0.883, 7.267], [-7.681, 2.675, 7.82], [-3.07, 5.337, 7.828], [-4.61, 2.661, 7.872], [-6.142, 0.01, 7.873], [-1.539, 2.675, 7.892], [-4.612, -2.657, 7.875], [-3.049, -0.001, 7.908], [0.006, 0.03, 9.673], [-3.072, 5.329, 9.694], [-4.619, 2.662, 9.763], [-1.542, 2.691, 9.796], [-6.133, 0.03, 9.788], [-3.021, -0.016, 9.828], [-4.612, -2.652, 9.859], [-6.199, 1.832, 10.373], [-4.571, 4.433, 10.344], [-6.185, -3.573, 10.38], [-1.545, 4.496, 10.412], [-1.426, -0.931, 10.424], [-4.593, -0.846, 10.436], [-3.081, 1.781, 10.525], [-5.817, 2.615, 12.718], [-0.763, 0.885, 12.739], [-3.719, 4.318, 12.657], [-1.202, 3.525, 12.8], [-4.8, -2.684, 12.668], [-5.23, -0.006, 12.851], [-2.764, -0.956, 12.864], [-1.759, 6.165, 12.904], [-3.221, 1.749, 13.13], [-5.57, -4.938, 15.103], [-2.494, 3.946, 15.179], [-5.078, 4.819, 15.056], [-4.04, -0.477, 15.257], [-6.076, -2.23, 15.14], [-1.493, -1.355, 15.145], [-6.584, 0.361, 15.158], [-4.572, 2.209, 15.245], [-1.942, 1.261, 15.271], [-0.46, -0.474, 17.466], [-3.563, 3.085, 17.487], [-5.089, -1.351, 17.53], [-2.509, -2.258, 17.493], [-5.578, 1.291, 17.482], [-0.943, 2.19, 17.532], [-1.437, 4.84, 17.482], [-2.969, 0.407, 17.515], [-6.058, 3.942, 17.474], [-3.814, 4.373, 19.789], [-5.332, -0.006, 19.885], [-0.677, 0.826, 19.829], [-5.812, 2.605, 19.874], [-1.176, 3.555, 19.801], [-2.765, -0.907, 19.826], [-1.718, 6.164, 19.786], [-3.266, 1.757, 19.776], [-4.801, -2.702, 19.79]]}}, {"contact_face": "(0001)", "contact_strains_percent": [-5.5, -5.5], "area_angstrom2": 57.4, "formula": "C63Ge35Si63Ta17", "electron_barrier_eV": 1.36, "hole_barrier_eV": 1.78, "interface_energy_J_per_m2": 2.29, "rough_electron_barrier_at_the_opposite_face_eV": 2.1, "k_mesh": [4, 4, 1], "largest_force_eV_per_angstrom": 0.043, "relaxation_settled": true, "thickest_mixed_layer_angstrom": 0.0, "contact_atoms": 52, "contact_atoms_over_3.6_angstrom_from_the_semiconductors": 36, "structure_from_the_learned_potential": {"lattice_angstrom": [[-1.538, -7.991, 0.0], [6.152, -5.327, 0.0], [-0.107, 2.845, 36.881]], "species": ["Ge", "Ge", "Ta", "Ge", "Ge", "Ta", "Ta", "Ge", "Ge", "Ta", "Ta", "Ge", "Ge", "Ge", "Ge", "Ge", "C", "C", "C", "C", "C", "C", "C", "Si", "Si", "Si", "Si", "Si", "Si", "Si", "C", "C", "C", "C", "C", "C", "C", "Si", "Si", "Si", "Si", "Si", "Si", "Si", "C", "C", "C", "C", "C", "C", "C", "Si", "Si", "Si", "Si", "Si", "Si", "Si", "C", "C", "C", "C", "C", "C", "C", "Si", "Si", "Si", "Si", "Si", "Si", "Si", "C", "C", "C", "C", "C", "C", "C", "Si", "Si", "Si", "Si", "Si", "Si", "Si", "C", "C", "C", "C", "C", "C", "C", "Si", "Si", "Si", "Si", "Si", "Si", "Si", "C", "C", "C", "C", "C", "C", "C", "Si", "Si", "Si", "Si", "Si", "Si", "Si", "C", "C", "C", "C", "C", "C", "C", "Si", "Si", "Si", "Si", "Si", "Si", "Si", "C", "C", "C", "C", "C", "C", "C", "Si", "Si", "Si", "Si", "Si", "Si", "Si", "Ge", "Ge", "Ge", "Ge", "Ta", "Ge", "Ge", "Ta", "Ta", "Ta", "Ta", "Ta", "Ge", "Ge", "Ge", "Ge", "Ge", "Ge", "Ta", "Ta", "Ta", "Ge", "Ge", "Ge", "Ge", "Ge", "Ge", "Ge", "Ge", "Ge", "Ge", "Ge", "Ge", "Ta", "Ta", "Ta"], "cartesian_positions_angstrom": [[-0.57, -6.258, -14.937], [3.659, -9.731, -14.932], [1.544, -7.997, -14.904], [2.588, -2.669, -14.825], [2.035, -5.342, -14.827], [0.037, -3.504, -14.745], [4.583, -4.502, -14.722], [0.534, -0.909, -14.474], [4.084, -7.107, -14.382], [2.676, -10.477, -12.663], [0.386, -5.506, -12.659], [4.69, -12.751, -12.351], [3.046, -5.049, -12.336], [1.551, -2.944, -12.338], [4.575, -8.628, -12.318], [1.511, -8.0, -12.289], [3.054, -10.645, -10.426], [0.019, -5.334, -10.427], [4.594, -13.297, -10.403], [4.629, -8.026, -10.38], [3.106, -5.327, -10.335], [1.502, -2.667, -10.332], [1.54, -7.991, -10.317], [4.631, -6.235, -9.812], [4.606, -11.504, -9.803], [-0.031, -8.875, -9.78], [1.535, -6.196, -9.767], [3.08, -8.906, -9.762], [3.091, -3.533, -9.761], [-0.002, -3.593, -9.757], [4.62, -6.226, -7.899], [4.61, -11.539, -7.891], [-0.008, -8.876, -7.884], [3.076, -8.881, -7.869], [1.54, -6.213, -7.871], [3.074, -3.55, -7.867], [-0.004, -3.562, -7.862], [4.617, -4.445, -7.259], [-0.005, -7.099, -7.253], [3.08, -7.103, -7.251], [-0.002, -1.782, -7.248], [1.535, -9.765, -7.246], [4.611, -9.773, -7.239], [1.538, -4.441, -7.239], [1.539, -4.44, -5.344], [0.0, -1.777, -5.35], [4.615, -4.442, -5.356], [1.536, -9.765, -5.349], [-0.001, -7.103, -5.352], [4.612, -9.769, -5.344], [3.078, -7.103, -5.351], [3.077, -3.552, -4.728], [-0.001, -8.879, -4.727], [4.613, -11.545, -4.727], [3.075, -8.879, -4.727], [1.538, -6.216, -4.728], [-0.0, -3.553, -4.726], [4.614, -6.216, -4.727], [3.076, -3.552, -2.836], [0.0, -8.879, -2.836], [4.614, -11.543, -2.836], [3.076, -8.879, -2.836], [1.538, -6.215, -2.836], [0.0, -3.552, -2.836], [4.614, -6.215, -2.836], [3.076, -10.655, -2.205], [1.538, -7.991, -2.205], [0.0, -5.327, -2.205], [4.614, -7.991, -2.205], [3.076, -5.327, -2.205], [1.538, -2.664, -2.205], [0.0, 0.0, -2.205], [3.076, -10.655, -0.312], [1.538, -7.991, -0.312], [0.0, -5.327, -0.312], [4.614, -7.991, -0.312], [3.076, -5.327, -0.312], [1.538, -2.664, -0.312], [0.0, 0.0, -0.312], [3.076, -3.552, 0.312], [0.0, -8.879, 0.312], [4.614, -11.543, 0.312], [3.076, -8.879, 0.312], [1.538, -6.215, 0.312], [0.0, -3.552, 0.312], [4.614, -6.215, 0.312], [3.076, -3.552, 2.199], [0.0, -8.879, 2.199], [4.614, -11.543, 2.199], [3.076, -8.879, 2.199], [1.538, -6.215, 2.199], [0.0, -3.552, 2.199], [4.614, -6.215, 2.199], [1.538, -4.44, 2.83], [0.0, -1.776, 2.83], [4.614, -4.44, 2.83], [1.538, -9.767, 2.83], [0.0, -7.103, 2.83], [4.614, -9.767, 2.83], [3.076, -7.103, 2.83], [1.538, -4.436, 4.732], [-0.001, -1.772, 4.726], [4.61, -4.442, 4.729], [1.542, -9.769, 4.731], [0.0, -7.101, 4.724], [4.614, -9.764, 4.726], [3.075, -7.108, 4.727], [3.078, -3.552, 5.361], [0.004, -8.878, 5.341], [4.611, -11.54, 5.339], [3.08, -8.882, 5.358], [1.54, -6.216, 5.345], [-0.003, -3.544, 5.348], [4.608, -6.22, 5.349], [4.611, -11.539, 7.223], [0.004, -8.877, 7.228], [1.539, -6.217, 7.236], [3.08, -3.548, 7.257], [4.6, -6.222, 7.246], [-0.005, -3.537, 7.247], [3.083, -8.885, 7.266], [-0.005, 0.002, 7.828], [-0.001, -5.324, 7.836], [1.543, -2.654, 7.875], [1.539, -7.994, 7.865], [3.066, -5.322, 7.887], [4.61, -7.988, 7.89], [3.085, -10.666, 7.904], [6.132, -5.327, 9.695], [0.006, -5.325, 9.715], [1.542, -2.646, 9.772], [3.057, -5.322, 9.787], [1.532, -8.004, 9.773], [3.105, -10.679, 9.818], [4.613, -7.993, 9.881], [-0.052, -8.838, 10.37], [0.037, -3.575, 10.366], [4.614, -6.172, 10.388], [1.502, -6.229, 10.397], [4.688, -11.584, 10.414], [3.052, -8.908, 10.43], [3.072, -3.544, 10.506], [0.964, -1.62, 12.735], [4.97, -5.136, 12.752], [0.439, -4.245, 12.74], [2.447, -6.058, 12.78], [4.499, -7.847, 12.683], [1.939, -8.749, 12.826], [3.99, -10.5, 12.825], [-0.121, -6.927, 12.886], [2.982, -3.398, 13.113], [6.048, -6.046, 15.107], [1.429, -5.148, 15.129], [2.966, -9.588, 15.197], [5.51, -8.725, 15.083], [3.497, -6.92, 15.105], [5.019, -11.326, 15.128], [0.925, -7.845, 15.157], [1.914, -2.447, 15.238], [4.029, -4.322, 15.231], [3.748, -11.812, 17.462], [0.657, -2.931, 17.495], [2.205, -7.375, 17.478], [1.663, -10.023, 17.475], [4.757, -6.453, 17.446], [0.129, -5.582, 17.442], [2.734, -4.732, 17.447], [4.276, -9.188, 17.468], [-0.343, -8.273, 17.455], [0.359, -4.292, 19.745], [1.942, -8.73, 19.789], [5.0, -5.124, 19.827], [4.018, -10.513, 19.844], [0.935, -1.574, 19.788], [2.517, -6.022, 19.749], [2.956, -3.378, 19.737], [4.512, -7.816, 19.696], [-0.085, -6.928, 19.752]]}, "structure_relaxed_in_r2scan": {"lattice_angstrom": [[-1.538, -7.991, 0.0], [6.152, -5.327, 0.0], [-0.088, 2.876, 36.958]], "species": ["Ge", "Ge", "Ta", "Ge", "Ge", "Ta", "Ta", "Ge", "Ge", "Ta", "Ta", "Ge", "Ge", "Ge", "Ge", "Ge", "C", "C", "C", "C", "C", "C", "C", "Si", "Si", "Si", "Si", "Si", "Si", "Si", "C", "C", "C", "C", "C", "C", "C", "Si", "Si", "Si", "Si", "Si", "Si", "Si", "C", "C", "C", "C", "C", "C", "C", "Si", "Si", "Si", "Si", "Si", "Si", "Si", "C", "C", "C", "C", "C", "C", "C", "Si", "Si", "Si", "Si", "Si", "Si", "Si", "C", "C", "C", "C", "C", "C", "C", "Si", "Si", "Si", "Si", "Si", "Si", "Si", "C", "C", "C", "C", "C", "C", "C", "Si", "Si", "Si", "Si", "Si", "Si", "Si", "C", "C", "C", "C", "C", "C", "C", "Si", "Si", "Si", "Si", "Si", "Si", "Si", "C", "C", "C", "C", "C", "C", "C", "Si", "Si", "Si", "Si", "Si", "Si", "Si", "C", "C", "C", "C", "C", "C", "C", "Si", "Si", "Si", "Si", "Si", "Si", "Si", "Ge", "Ge", "Ge", "Ge", "Ta", "Ge", "Ge", "Ta", "Ta", "Ta", "Ta", "Ta", "Ge", "Ge", "Ge", "Ge", "Ge", "Ge", "Ta", "Ta", "Ta", "Ge", "Ge", "Ge", "Ge", "Ge", "Ge", "Ge", "Ge", "Ge", "Ge", "Ge", "Ge", "Ta", "Ta", "Ta"], "cartesian_positions_angstrom": [[-0.582, -6.249, -14.945], [3.661, -9.738, -14.932], [1.539, -7.995, -14.906], [2.584, -2.649, -14.825], [2.025, -5.35, -14.828], [0.014, -3.492, -14.698], [4.598, -4.508, -14.674], [0.541, -0.89, -14.391], [4.064, -7.123, -14.285], [2.671, -10.456, -12.677], [0.384, -5.526, -12.683], [4.669, -12.724, -12.32], [3.031, -5.05, -12.304], [1.565, -2.958, -12.296], [4.589, -8.652, -12.28], [1.527, -7.989, -12.287], [3.052, -10.652, -10.433], [0.024, -5.33, -10.428], [4.599, -13.297, -10.399], [4.635, -8.027, -10.373], [3.11, -5.329, -10.334], [1.504, -2.671, -10.326], [1.545, -7.989, -10.328], [4.636, -6.235, -9.804], [4.612, -11.502, -9.797], [-0.026, -8.875, -9.782], [1.532, -6.193, -9.766], [3.084, -8.914, -9.762], [3.101, -3.535, -9.75], [0.0, -3.594, -9.739], [4.622, -6.224, -7.893], [4.612, -11.536, -7.886], [-0.006, -8.873, -7.884], [3.078, -8.88, -7.869], [1.545, -6.212, -7.869], [3.072, -3.548, -7.861], [-0.002, -3.561, -7.851], [4.618, -4.443, -7.258], [-0.002, -7.096, -7.254], [3.082, -7.102, -7.252], [-0.001, -1.78, -7.247], [1.536, -9.761, -7.246], [4.611, -9.77, -7.236], [1.539, -4.441, -7.234], [1.539, -4.44, -5.341], [0.001, -1.775, -5.348], [4.615, -4.442, -5.354], [1.536, -9.764, -5.348], [-0.0, -7.102, -5.353], [4.611, -9.769, -5.341], [3.079, -7.103, -5.351], [3.077, -3.552, -4.728], [-0.001, -8.877, -4.728], [4.614, -11.545, -4.728], [3.075, -8.878, -4.727], [1.539, -6.217, -4.728], [-0.0, -3.552, -4.726], [4.614, -6.215, -4.728], [3.076, -3.552, -2.836], [0.0, -8.879, -2.836], [4.614, -11.543, -2.836], [3.076, -8.879, -2.836], [1.538, -6.215, -2.836], [0.0, -3.552, -2.836], [4.614, -6.215, -2.836], [3.076, -10.655, -2.205], [1.538, -7.991, -2.205], [0.0, -5.327, -2.205], [4.614, -7.991, -2.205], [3.076, -5.327, -2.205], [1.538, -2.664, -2.205], [0.0, 0.0, -2.205], [3.076, -10.655, -0.312], [1.538, -7.991, -0.312], [0.0, -5.327, -0.312], [4.614, -7.991, -0.312], [3.076, -5.327, -0.312], [1.538, -2.664, -0.312], [0.0, 0.0, -0.312], [3.076, -3.552, 0.312], [0.0, -8.879, 0.312], [4.614, -11.543, 0.312], [3.076, -8.879, 0.312], [1.538, -6.215, 0.312], [0.0, -3.552, 0.312], [4.614, -6.215, 0.312], [3.076, -3.552, 2.199], [0.0, -8.879, 2.199], [4.614, -11.543, 2.199], [3.076, -8.879, 2.199], [1.538, -6.215, 2.199], [0.0, -3.552, 2.199], [4.614, -6.215, 2.199], [1.538, -4.44, 2.83], [0.0, -1.776, 2.83], [4.614, -4.44, 2.83], [1.538, -9.767, 2.83], [0.0, -7.103, 2.83], [4.614, -9.767, 2.83], [3.076, -7.103, 2.83], [1.536, -4.442, 4.734], [-0.003, -1.775, 4.725], [4.607, -4.448, 4.726], [1.539, -9.774, 4.731], [-0.002, -7.106, 4.724], [4.611, -9.769, 4.725], [3.071, -7.114, 4.726], [3.076, -3.558, 5.36], [0.002, -8.883, 5.34], [4.606, -11.547, 5.336], [3.075, -8.889, 5.356], [1.538, -6.222, 5.346], [-0.005, -3.548, 5.342], [4.602, -6.225, 5.344], [4.602, -11.554, 7.214], [0.001, -8.888, 7.225], [1.536, -6.228, 7.238], [3.076, -3.56, 7.26], [4.592, -6.229, 7.239], [-0.01, -3.548, 7.235], [3.074, -8.896, 7.265], [-0.012, -0.012, 7.822], [-0.012, -5.338, 7.821], [1.536, -2.667, 7.87], [1.53, -8.005, 7.873], [3.06, -5.333, 7.897], [4.603, -7.997, 7.872], [3.085, -10.679, 7.909], [6.122, -5.346, 9.676], [-0.009, -5.333, 9.683], [1.531, -2.66, 9.762], [3.042, -5.339, 9.808], [1.517, -8.022, 9.79], [3.111, -10.696, 9.828], [4.6, -8.0, 9.851], [-0.078, -8.868, 10.37], [0.02, -3.59, 10.332], [4.612, -6.18, 10.389], [1.471, -6.235, 10.405], [4.704, -11.616, 10.429], [3.052, -8.92, 10.438], [3.063, -3.544, 10.532], [0.973, -1.592, 12.709], [5.005, -5.096, 12.735], [0.522, -4.238, 12.655], [2.475, -6.03, 12.82], [4.51, -7.798, 12.737], [1.968, -8.757, 12.84], [3.982, -10.431, 12.861], [-0.072, -6.88, 12.896], [2.994, -3.386, 13.15], [6.073, -6.007, 15.11], [1.447, -5.111, 15.191], [2.98, -9.57, 15.261], [5.548, -8.687, 15.08], [3.5, -6.9, 15.158], [5.027, -11.3, 15.134], [0.945, -7.819, 15.181], [1.928, -2.421, 15.28], [4.045, -4.276, 15.276], [3.771, -11.788, 17.514], [0.669, -2.901, 17.575], [2.23, -7.354, 17.554], [1.691, -9.99, 17.533], [4.793, -6.424, 17.471], [0.157, -5.551, 17.489], [2.747, -4.716, 17.504], [4.291, -9.162, 17.496], [-0.335, -8.246, 17.483], [0.364, -4.262, 19.822], [1.945, -8.706, 19.88], [5.016, -5.073, 19.92], [4.028, -10.497, 19.927], [0.949, -1.539, 19.881], [2.532, -5.999, 19.828], [2.952, -3.362, 19.783], [4.525, -7.786, 19.718], [-0.065, -6.893, 19.784]]}}], "run_times": ["structure search with the learned potential PET-MAD, 2 runs (178 atoms): 1,018 to 1,306 s each on 16 vCPUs (AMD EPYC).", "r²SCAN relaxation in our DFT code, 2 runs (178 atoms): 141 to 142 s each on 16 vCPUs (AMD EPYC).", "r²SCAN single point in our DFT code (178 atoms): 447 s on 16 vCPUs (AMD EPYC).", "r²SCAN single point in our DFT code (178 atoms): 138 s on 16 vCPUs (AMD EPYC)."]}